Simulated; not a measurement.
{"guest": "Zr", "face": "CoSi₂(110)", "about": "Zr in place of Co, from the face inwards. That bears on whether it gathers at the face of a growing film of CoSi2, or is buried in it. The face was cut from the crystal with a = 5.35 Å, with Co and Si outermost.", "method": "Plane-wave PAW DFT in VASP 6.6.1, with its usual datasets at 450 eV. rev-vdW-DF2 made the structures, from the proposals of the learned potential PET-MAD. RPBE, BEEF-vdW and r²SCAN+rVV10 are single points on those, with all lengths scaled to each one's own lattice. The face is an ideal one, in a small cell with no other defect, and energies are electronic unless they say otherwise. The slab is Co24Si48, 9.5 Å thick with its lowest 24 atoms held, in a cell of 0.81 nm² by 23 Å. Its k-mesh is 2×2 shifted for structures and 4×4 shifted for energies, which are extrapolated from a Gaussian smearing of 0.2 eV, and have a dipole correction. The slab's runs have no spin, and each state was tested for a magnet from one start in rev-vdW-DF2. Against rev-vdW-DF2's, lengths are +0.7% in RPBE, +0.2% in BEEF-vdW, -0.7% in r²SCAN+rVV10. The guest is counted from solid Zr, and the atom that it replaces from ferromagnetic solid Co, which needn't be in equilibrium with this compound.", "search": "One Co atom was replaced in each of 3 of its planes. At each site, PET-MAD relaxed 32 starts up to 1.5 Å off the site, and DFT the lowest one or two that stayed within 2.4 Å of it and left the other atoms on theirs. Any structure in which whole planes of the film had slid was set aside, even if lower, since these values are for the unfaulted film. The guest may be lower between the atoms, on top of the face, or where a neighbour has filled the site, none of which is sought here, and nor is any barrier.", "known_errors": ["Our check against measurements, mostly quoted ones, had only lone atoms in pure metals, with no halogen and only two on a lattice site. It added the interstitials' zero-point energies. For the deepest H's energy against the enthalpy of solution in the bulk, in 14 cases (H), rev-vdW-DF2 was off by a mean 0.11 eV (24% of their mean size), and by 21% in the changes between them, which met our mark. The first figure is 42% in RPBE, 52% in BEEF-vdW and 23% in r²SCAN+rVV10. For the face's state against the deepest, beside the enthalpy of segregation, in 15 cases (C, S, Si and H), rev-vdW-DF2 was off by a mean 0.29 eV (23% of their mean size), and by 56% in the changes between them, which missed our mark. The first figure is 25% in RPBE, 25% in BEEF-vdW and 30% in r²SCAN+rVV10. Those on a lattice site were off by 0.70 eV (50%) and 0.75 eV (79%), against measurements that we had marked beforehand as weak.", "In random samples, the differences between a case's states and tops moved by a mean 0.01 eV (1% of their mean size) and at most 0.10 eV, in 174 cases, with two more k-points each way in rev-vdW-DF2. Lone atoms' formation energies then moved by a mean 0.01 eV (1% of their mean size) and at most 0.14 eV, in 171 cases. The Bader charges' grid wasn't tested.", "Our DFT code, a second code with its own datasets, differed on the energies between states and tops by a mean 0.02 eV (1% of their mean size) and at most 0.14 eV, in 122 cases, and in r²SCAN+rVV10 by a mean 0.02 eV (1% of their mean size) and at most 0.15 eV, in 122 cases. It didn't repeat the formation energies.", "On lattice sites, a larger slab moved those differences in rev-vdW-DF2 by a mean 0.11 eV (13% of their mean size) and at most 0.53 eV, in 18 cases, and the formation energies by a mean 0.09 eV (5% of their mean size) and at most 0.59 eV, in 20 cases.", "Between the atoms, a larger slab moved those differences in rev-vdW-DF2 by a mean 0.08 eV (4% of their mean size) and at most 0.37 eV, in 9 cases, and the formation energies by a mean 0.05 eV (4% of their mean size) and at most 0.20 eV, in 9 cases.", "With three times the starts, on the same potential, 1 of 119 states and 1 of 15 tops were new or over 0.05 eV lower."], "sites": [{"site_under_the_outermost_atoms_Å": 0.0, "the_guest_lies": "beside or over the vacancy, rather than in it", "formation_energy_eV": {"rev-vdW-DF2": 0.1, "RPBE": 0.11, "BEEF-vdW": 0.04, "r²SCAN+rVV10": -0.21, "range": "0.32 eV, 278% of their mean size", "signs": "differ"}, "energy_over_that_at_3.8_Å_eV": {"rev-vdW-DF2": -2.05, "RPBE": -1.87, "BEEF-vdW": -1.93, "r²SCAN+rVV10": -2.25, "range": "0.38 eV, 19% of their mean size", "signs": "agree"}, "in_rev-vdW-DF2": {"move_off_the_site_Å": 0.9, "height_over_the_clean_face's_outermost_atoms_Å": 0.9, "nearest_neighbours_Å": {"Si": [2.67, 2.67, 2.67, 2.67, 2.88, 2.88]}, "bader_charge_e": 1.17, "largest_move_of_a_film_atom_Å": 0.27, "it_and_its_neighbours_Å": "Zr 0.00 0.00 0.90; Si 0.72 -2.42 0.03; Si 2.52 0.13 0.03; Si -2.53 -0.12 0.03; Si -0.72 2.42 0.03; Si -0.75 -1.06 -1.67; Si 0.75 1.07 -1.67"}}, {"site_under_the_outermost_atoms_Å": 1.9, "the_guest_lies": "beside or over the vacancy, rather than in it", "formation_energy_eV": {"rev-vdW-DF2": 1.0, "RPBE": 0.98, "BEEF-vdW": 0.92, "r²SCAN+rVV10": 0.77, "range": "0.23 eV, 25% of their mean size", "signs": "agree"}, "energy_over_that_at_3.8_Å_eV": {"rev-vdW-DF2": -1.15, "RPBE": -1.0, "BEEF-vdW": -1.06, "r²SCAN+rVV10": -1.27, "range": "0.27 eV, 24% of their mean size", "signs": "agree"}, "in_rev-vdW-DF2": {"move_off_the_site_Å": 1.25, "height_over_the_clean_face's_outermost_atoms_Å": -0.68, "nearest_neighbours_Å": {"Si": [2.71, 2.71, 2.72, 2.72, 2.72, 2.72, 3.21, 3.21], "Co": [3.26, 3.26, 3.26, 3.26]}, "bader_charge_e": 1.32, "largest_move_of_a_film_atom_Å": 1.35, "it_and_its_neighbours_Å": "Zr 0.00 0.00 -0.68; Si -1.19 -1.68 1.09; Si 1.19 1.68 1.09; Si 2.43 -0.09 -1.89; Si 0.89 -2.26 -1.89; Si -2.43 0.09 -1.89; Si -0.89 2.27 -1.89; Si 0.74 1.04 -3.62; Si -0.74 -1.04 -3.62; Co -3.03 -1.01 -0.02; Co -0.06 3.20 -0.02; Co 0.06 -3.20 -0.02; Co 3.03 1.01 -0.02"}}, {"site_under_the_outermost_atoms_Å": 3.8, "the_guest_lies": "beside or over the vacancy, rather than in it", "formation_energy_eV": {"rev-vdW-DF2": 2.15, "RPBE": 1.98, "BEEF-vdW": 1.97, "r²SCAN+rVV10": 2.05, "range": "0.18 eV, 9% of their mean size", "signs": "agree"}, "in_rev-vdW-DF2": {"move_off_the_site_Å": 0.96, "height_over_the_clean_face's_outermost_atoms_Å": -2.84, "nearest_neighbours_Å": {"Si": [2.59, 2.59, 2.67, 2.67, 2.68, 2.68, 3.04, 3.04]}, "bader_charge_e": 1.22, "largest_move_of_a_film_atom_Å": 1.04, "it_and_its_neighbours_Å": "Zr 0.00 0.00 -2.84; Si -0.99 -1.42 -0.91; Si 1.01 1.40 -0.91; Si -0.84 2.32 -3.85; Si -2.47 0.02 -3.85; Si 2.48 -0.04 -3.85; Si 0.86 -2.33 -3.85; Si 0.75 1.05 -5.59; Si -0.74 -1.06 -5.59"}}], "doubts": ["Some of these results are doubtful; see the notes after them."], "notes_on_the_results": {"doubts": ["The state at 1.9 Å has one of the film's atoms 1.3 Å off its site, so its energy includes that rearrangement."]}, "run_times": ["rev-vdW-DF2 single points on a crystal at several volumes in VASP, 3 runs (2 to 3 atoms): 289 to 432 s each on 16 vCPUs (AMD EPYC, Intel Xeon).", "RPBE single points on a crystal at several volumes in VASP, 3 runs (2 to 3 atoms): 37 to 76 s each on 16 vCPUs (AMD EPYC, Intel Xeon).", "BEEF-vdW single points on a crystal at several volumes in VASP, 3 runs (2 to 3 atoms): 356 to 445 s each on 16 vCPUs (AMD EPYC, Intel Xeon).", "r²SCAN+rVV10 single points on a crystal at several volumes in VASP, 3 runs (2 to 3 atoms): 148 to 272 s each on 16 vCPUs (AMD EPYC).", "a search with the learned potential PET-MAD, 4 runs (72 atoms): 59 to 193 s each on 16 vCPUs (AMD EPYC, Intel Xeon).", "rev-vdW-DF2 relaxation of a slab in VASP, with the learned potential PET-MAD choosing the steps, 6 runs (72 atoms): 392 to 1,164 s each on 16 vCPUs (AMD EPYC, Intel Xeon).", "rev-vdW-DF2 single point on a slab in VASP, with Bader's charges by critic2, 4 runs (72 atoms): 576 to 854 s each on 16 vCPUs (AMD EPYC, Intel Xeon).", "RPBE, BEEF-vdW and r²SCAN+rVV10 single points on a slab in VASP, 4 runs (72 atoms): 1,994 to 4,004 s each on 16 vCPUs (AMD EPYC).", "rev-vdW-DF2 test for spin in VASP, 4 runs (72 atoms): 634 to 1,066 s each on 16 vCPUs (AMD EPYC, Intel Xeon)."]}